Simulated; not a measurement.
{"formula": "Mg3Au2In", "space_group": "Pmc2_1", "property": "plasma frequency and Fermi velocity", "method": {"name": "r²SCAN", "program": "The DFT code and BoltzTraP2 26.3.1", "known_error": "In our tests on 28 metals, its plasma frequencies missed the measured ones by 13% in the median and were mostly too high, most of all in the magnets Fe and FeSn, at 1.7 and 2.6 times the measured."}, "notes": ["BoltzTraP2 interpolated the bands from 2640 irreducible k-points. The sums over the Fermi surface are at 300 K, without spin–orbit coupling. The plasma frequency is Drude's, unscreened. All electrons are taken to have one mean free path λ, which isn't calculated. Correlations that make electrons heavier are left out."], "values": {"plasma_frequency_eV": 5.9, "rms_fermi_velocity_1e5_m_per_s": 9.81, "resistivity_times_mean_free_path_1e-16_ohm_m2": 14.5, "lowest_plasma_frequency_eV": 5.35, "highest_plasma_frequency_eV": 6.6, "resistivity_times_mean_free_path_along_best_axis_1e-16_ohm_m2": 12.0, "resistivity_times_mean_free_path_along_worst_axis_1e-16_ohm_m2": 16.8}, "structure": {"cell": {"a": 4.413, "b": 8.593, "c": 6.196}, "sites": [["Mg", "2a", 0, 0.0539, 0], ["Mg", "2a", 0, 0.304, 0.3819], ["Mg", "2b", 0.5, 0.1938, 0.709], ["Au", "2a", 0, 0.3688, 0.8103], ["Au", "2b", 0.5, 0.1169, 0.2805], ["In", "2b", 0.5, 0.4333, 0.1018]], "relaxed_in": "r²SCAN", "starting_structure": "a calculated one from the Alexandria database"}, "ground_state": {"method": "r²SCAN", "program": "dft", "energy_above_hull_meV_per_atom": 32, "magnetic_order": "none"}, "notes_on_the_results": {"notes": ["The plasma frequency is 6.60 eV along a, 5.69 along c and 5.35 along b, with a root mean square of 5.90. On their own k-mesh, these sums have 0.27 states per eV and atom at the Fermi level.", "The resistivity times λ is 12.0 × 10⁻¹⁶ Ω m² along a, 15.5 along c and 16.8 along b, with a harmonic mean of 14.5."]}, "run_times": {"this_property": ["r²SCAN single point with band energies, 11 runs (12 atoms, 200 k-points): from 13 s (bands at 69 k-points) to 83 s (bands at 320 k-points) on 16 vCPUs, summing to 7.3 min.", "BoltzTraP2, band interpolation and Boltzmann transport, 5 runs (12 atoms, 9 bands): from 8 s (69 irreducible k-points) to 76 s (2,640 irreducible k-points) on 4 vCPUs (AMD EPYC), summing to 2.3 min.", "Together these used 2.1 vCPU-hours."]}}